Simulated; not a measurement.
{"formula": "RbAg4Cu3F12", "space_group": "Im-3", "property": "orbital make-up of the electronic states", "method": {"name": "r²SCAN+U (U = 3 eV on Cu), with Löwdin's projections of the states", "program": "our DFT code", "known_error": "In our tests on eleven compounds of Cr to Ni, VASP's U, which acts on other orbitals than our DFT code's, gave the d states 1 to 9 points more of the valence edge, in one made the lowest empty state another band's, and moved the d states' centre up by up to 0.4 eV and the anion's p down by up to 0.6 in the five where those were compared, while another choice of orbitals often changes a share by 10 to 60% of itself."}, "notes": ["Our DFT code projects the states on free atoms' orbitals, made orthogonal by Löwdin's method, and our own script averages over energy, so counts and shares are approximate.", "A shell's centre is the mean energy of the middle 80% of its filled states, over all its element's atoms, and its marks are the means around their 10% and 90% points. Its count includes its share of the bonds, so a formally empty shell has one too.", "What a shell has below the lowest energy that is counted, as in the 2s bands of N, O and F, is left out, so its count can be short.", "Energies are from the Fermi level, and states are counted down to −12 eV, or −17 for Rb 4p. A shell may have gaps between its marks, so its centre is a mean and needn't be a level. Weight in a distant band can pull a mark far out, and the centre too.", "The U lowers the filled states of the shell that it acts on and raises the empty ones, so these figures depend on its size.", "Densities of states are of both spins, and are converged to about 5%, except beside narrow peaks and in dips. Those at the Fermi level are averaged over about 0.1 eV, so beside a steep edge they take in its tail.", "The empty d shell of Rb isn't projected on, though those of Ca, Sr and Ba are. So the other atoms' figures take in part of that weight, and can read up to about a fifth higher than they would beside one of those three.", "The rest of the states lies in shells that aren't named, such as most elements' outer s, or in no orbital, as between the atoms. Most metals' empty p shells aren't projected on, so their neighbours' counts and shares take in part of that weight.", "These states are calculated without spin–orbit coupling, which would split Rb 4p.", "The remaining notes are on the crystal's structure and ground state.", "r²SCAN+U can choose the wrong magnetic order, or give one to a crystal that really has none."], "caution": "The crystal's structure or ground state is in some doubt; see the notes after the results.", "values": {"filled_shells": {"Rb 4p": {"electrons_per_atom": 6.0, "centre_eV": -9.75, "lower_mark_eV": -9.8, "upper_mark_eV": -9.7}, "Ag 4d": {"electrons_per_atom": 9.8, "centre_eV": -1.56, "lower_mark_eV": -3.9, "upper_mark_eV": -0.5}, "Cu 3d": {"electrons_per_atom": 9.1, "centre_eV": -4.15, "lower_mark_eV": -6.4, "upper_mark_eV": -2.7}, "F 2p": {"electrons_per_atom": 5.7, "centre_eV": -4.29, "lower_mark_eV": -5.9, "upper_mark_eV": -2.2}}, "states_at_the_fermi_level_per_eV_per_atom": 0.29, "mean_states_per_eV_per_atom_in_ranges_from_the_fermi_level": {"−1.5 to 0 eV": 0.68, "−0.3 to 0 eV": 0.47, "0 to 0.3 eV": 0.17, "0 to 1.5 eV": 0.033}, "shares_at_the_fermi_level_percent": {"Ag 4d": 68, "F 2p": 29, "Cu 3d": 2, "the rest": 1}, "states_at_the_fermi_level_per_eV_per_atom_of_its_element": {"Ag 4d": 1.01, "Cu 3d": 0.033, "F 2p": 0.14}}, "structure": {"cell": {"a": 8.361}, "sites": [["Rb", "2a", 0, 0, 0], ["Ag", "8c", 0.25, 0.25, 0.25], ["Cu", "6b", 0, 0.5, 0.5], ["F", "24g", 0, 0.1573, 0.3372]], "relaxed_in": "r²SCAN+U (U = 3 eV on Cu)", "starting_structure": "a calculated one from the Alexandria database"}, "ground_state": {"method": "r²SCAN+U", "program": "our DFT code", "energy_above_hull_meV_per_atom": 40, "magnetic_order": "ferromagnetic"}, "notes_on_the_results": {"notes": ["Within 1.5 eV of the Fermi level the density of states, per eV and atom and averaged over about 0.1 eV, is highest (2.87) at the lower end of that range. Within 1.5 eV of the Fermi level it is lowest (0.000) at +0.95 eV.", "The remaining notes are on the crystal's structure and ground state.", "The electrons with a U may settle in several states, and this is the lowest that a search found in this cell.", "The ground state's Fermi level lies about 0.2 eV below a gap of about 1.6 eV, with 1 hole between them for every 20 atoms. A functional without exact exchange, or a high symmetry, can spread out a carrier that the real crystal traps.", "The crystal comes out as a metal with its U, which suits insulators: a U favours moments, and an order of charges or orbitals that would open a gap can be missed."]}, "run_times": {"this_property": ["Our DFT code, r²SCAN+U single point with density of states (20 atoms, 6×6×6 k-mesh, 11×11×11 k-mesh for the density of states, spin-polarised): 72 s on 16 vCPUs (Intel Xeon)."]}}